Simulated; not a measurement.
{"formula": "Sc3S", "space_group": "Cmcm", "property": "altermagnetism and spin splitting", "method": {"name": "r²SCAN", "program": "dft", "known_error": "Its classing of a given order agreed with a second analysis for all 137 antiferromagnets in our tests, so it is as sure as the calculated order and structure."}, "caution": "The crystal's structure or ground state is in some doubt; see the notes after the results.", "structure": {"cell": {"a": 3.534, "b": 10.901, "c": 8.306}, "sites": [["Sc", "4c", 0, 0.072, 0.25], ["Sc", "8f", 0, 0.3593, 0.0495], ["S", "4c", 0, 0.7578, 0.25]], "relaxed_in": "r²SCAN", "starting_structure": "a calculated one from the Alexandria database"}, "values": {"is_altermagnet": false, "largest_spin_moment_within_a_sphere_μB": 0.19}, "ground_state": {"method": "r²SCAN", "program": "dft", "energy_above_hull_meV_per_atom": 71, "magnetic_order": "antiferromagnetic", "kind_of_order_is_decided_in_this_method": false}, "notes_on_the_results": {"notes": ["In the calculated order, spins are parallel out to 3.53 Å, and opposed in all of the Sc1–Sc1 pairs at 4.44 Å and in all at 5.67 Å. An element's sites are numbered as they come in the structure. The real crystal's pattern can be another.", "It isn't an altermagnet, since an inversion takes one spin's atoms to the other's, which makes the two spins' bands the same at every k-point. None of the orders that were searched is one.", "The remaining notes are on the crystal's structure and ground state.", "The magnetic order is undecided, since the lowest states are too close to rank with confidence. DFT often gives a metal weak moments that the real one lacks, so this one's may not be real."]}}